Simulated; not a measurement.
{"formula": "Nb5Sn2Ge", "space_group": "I4/mcm", "property": "Mössbauer parameters", "of": {"nucleus": "119Sn"}, "method": {"name": "r²SCAN", "program": "dft", "known_error": "In our tests its isomer shifts missed 27 measured ones by 0.12 mm/s on average, and its splittings were typically a quarter off, and too large for tin(II)."}, "notes": ["The parameters are for atoms at rest. Velocities are for the γ ray of 23.87 keV. The splitting has the sign of eQVzz, for the excited level's tabulated quadrupole moment Q of −132 mb (Stone, IAEA, INDC(NDS)-0833, 2021).", "The isomer shift is against CaSnO₃ or SnO₂, from the density at the nucleus by a straight line that is fitted to the measured shifts of 27 sites. How well it ranks similar crystals hasn't been tested.", "Spin–orbit coupling is left out, which can move the gradients at and beside Sn. In our tests it moved some heavy elements' by next to nothing, and Bi's in Bi₂Se₃ by over half."], "structure": {"cell": {"a": 10.638, "c": 5.184}, "sites": [["Nb", "4b", 0, 0.5, 0.25], ["Nb", "16k", 0.0706, 0.2173, 0], ["Sn", "8h", 0.169, 0.669, 0], ["Ge", "4a", 0, 0, 0.25]], "relaxed_in": "r²SCAN", "starting_structure": "a calculated one, made by putting other elements into a structure from the Materials Project or the Crystallography Open Database and relaxing it with the learned potential PET-OMat"}, "values": {"sites": {"Sn": {"isomer_shift_mm_per_s": 1.54, "quadrupole_splitting_mm_per_s": -0.96, "Vzz_1e21_V_per_m2": 11.6, "asymmetry": 0.06, "Vzz_axis": "along c"}}}, "ground_state": {"method": "r²SCAN", "program": "dft", "energy_above_hull_meV_per_atom": 0, "magnetic_order": "none"}, "notes_on_the_results": {"notes": ["By Löwdin's projections, Sn's valence shell holds 1.21 s and 2.96 p electrons, of which the p orbital along the axis of Vzz holds 0.94 electrons, and the two across it 1.01 each on average. These counts move charge from anions to cations, so they compare only between sites with like neighbours, and to about 0.03 electron. In our tests an imbalance of under 0.2 electron followed the gradient poorly. In a few test crystals an s electron was worth about +3.6 mm/s of shift, and a p electron −0.4."]}, "run_times": {"this_property": ["r²SCAN single point with electric field gradients (16 atoms, 648 k-points): 9 s on 16 vCPUs (AMD EPYC).", "r²SCAN single point with electric field gradients (16 atoms, 320 k-points): 34 s on 4 vCPUs (AMD EPYC).", "r²SCAN single point (16 atoms, 320 k-points): 42 s on 4 vCPUs (AMD EPYC).", "Together these used 7.5 vCPU-minutes."]}}